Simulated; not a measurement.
{"formula": "Ag3BeF5", "space_group": "I4/mcm", "property": "band gap", "method": {"name": "HSE06, without phonons or spin–orbit coupling, but for the values that name the coupling", "program": "dft", "known_error": "In our tests on 80 compounds of Cu or Ag, HSE06 missed the measured gap by 0.35 eV on average, and was usually too narrow."}, "notes": ["The change that spin–orbit coupling makes to the gap is from HSE06 made self-consistent with it."], "structure": {"cell": {"a": 6.375, "c": 11.058}, "sites": [["Ag", "4a", 0, 0, 0.25], ["Ag", "8h", 0.1643, 0.6643, 0], ["Be", "4b", 0, 0.5, 0.25], ["F", "4c", 0, 0, 0], ["F", "16l", 0.1377, 0.6377, 0.3338]], "relaxed_in": "r²SCAN", "starting_structure": "a calculated one from the Alexandria database"}, "values": {"band_gap_eV": 2.72, "gap_type": "direct", "valence_top_at": "Γ", "conduction_bottom_at": "Γ", "least_direct_gap_eV": 2.72, "band_gap_with_spin_orbit_eV": 2.57, "least_direct_gap_with_spin_orbit_eV": 2.57}, "ground_state": {"method": "r²SCAN", "program": "dft", "energy_above_hull_meV_per_atom": 2, "band_gap_eV": 1.31, "magnetic_order": "none"}, "run_times": {"this_property": ["HSE06 single point with band energies (18 atoms, 75 k-points, bands at 4 k-points): 39 s on 16 vCPUs (Intel Xeon).", "r²SCAN+SOC single point with band energies (18 atoms, 3×3×3 k-mesh, with a search for the band edges over many further k-points): 10 s on 16 vCPUs (Intel Xeon).", "HSE06+SOC single point (18 atoms, 75 k-points): 2.7 min on 32 vCPUs (Intel Xeon).", "Together these used 1.7 vCPU-hours."]}}